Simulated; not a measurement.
{"formula": "C14H24Cu2O22", "space_group": "P-1", "property": "electric field gradients and quadrupole couplings", "method": {"name": "r²SCAN+rVV10", "program": "dft", "known_error": "In our tests on 74 crystals, none a known magnet or with a U, 83 quadrupole couplings lay typically 10% from the measured ones, but small ones can be far off, and in four salts with nearly degenerate d orbitals Fe's Mössbauer splittings were mostly 1.6 to 3 times too large."}, "notes": ["The gradients are for atoms at rest. Vzz is the tensor's principal value of largest size. A coupling is the size of eQVzz/h, for the isotope's tabulated quadrupole moment Q (Stone, IAEA, INDC(NDS)-0833, 2021). A site's number counts its element's sites in the structure's order.", "The gradients are those of the magnetic state, whose order, uneven filling of the orbitals or slight distortion can give a site a gradient or an asymmetry that the structure's symmetry forbids. Where it makes a site's atoms differ, the largest is given. An NQR line leaves out the hyperfine field of that order, which would split it.", "Our tests had no ²H. Where water or a CH₃, NH₃ or NH₄ group turns, a measured coupling is an average, and can be far smaller.", "The remaining notes are on the crystal's structure and ground state.", "r²SCAN binds monovalent Cu in oxides too weakly against divalent Cu and the metal, by about 0.1 eV for each Cu atom in our test against measurement. So it makes Cu₂O unstable against CuO and Cu, though the real one is stable.", "Without a U, the gap in r²SCAN+rVV10 of a compound with moments on an open d shell can be several times too narrow.", "r²SCAN+rVV10 can choose the wrong magnetic order, or give one to a crystal that really has none."], "caution": "Some of these results are doubtful; see the notes after them.", "structure": {"cell": {"a": 7.671, "b": 8.636, "c": 9.347, "alpha": 61.74, "beta": 81.61, "gamma": 67.48}, "sites": [["Cu", "2i", 0.1681, 0.1088, 0.3453], ["H", "2i", 0.0078, 0.3512, 0.7887], ["H", "2i", 0.0984, 0.6391, 0.845], ["H", "2i", 0.1332, 0.6172, 0.6802], ["H", "2i", 0.2704, 0.4208, 0.5838], ["H", "2i", 0.3014, 0.6061, 0.4569], ["H", "2i", 0.3356, 0.6581, 0.9055], ["H", "2i", 0.3599, 0.9278, 0.8973], ["H", "2i", 0.4098, 0.819, 0.5593], ["H", "2i", 0.4425, 0.4293, 0.2338], ["H", "2i", 0.4459, 0.6993, 0.1638], ["H", "2i", 0.4334, 0.2708, 0.2009], ["H", "2i", 0.5071, 0.8706, 0.3935], ["C", "2i", 0.008, 0.7824, 0.1266], ["C", "2i", 0.0576, 0.0666, 0.8114], ["C", "2i", 0.1288, 0.1237, 0.6402], ["C", "2i", 0.1474, 0.0861, 0.0145], ["C", "2i", 0.2056, 0.7512, 0.0637], ["C", "2i", 0.2199, 0.9412, 0.9455], ["C", "2i", 0.2896, 0.1688, 0.016], ["O", "2i", 0.0353, 0.6479, 0.756], ["O", "2i", 0.0751, 0.0659, 0.5589], ["O", "2i", 0.0763, 0.0169, 0.1716], ["O", "2i", 0.2367, 0.6373, 0.9866], ["O", "2i", 0.2368, 0.2136, 0.5939], ["O", "2i", 0.2841, 0.5342, 0.571], ["O", "2i", 0.3081, 0.1794, 0.1443], ["O", "2i", 0.3351, 0.6582, 0.1983], ["O", "2i", 0.379, 0.2205, 0.8918], ["O", "2i", 0.3839, 0.8751, 0.4408], ["O", "2i", 0.4825, 0.698, 0.7556]], "relaxed_in": "r²SCAN+rVV10", "starting_structure": "a measured one from the Crystallography Open Database"}, "values": {"sites": {"Cu": {"Vzz_1e21_V_per_m2": -12.9, "asymmetry": 0.13, "Vzz_axis": "at 88° to its shortest bond (to O)", "isotope": "63Cu", "quadrupole_coupling_size_MHz": 68.4, "highest_NQR_line_MHz": 34.3}, "H1": {"Vzz_1e21_V_per_m2": 2.7, "asymmetry": 0.01, "isotope": "2H", "quadrupole_coupling_size_MHz": 0.187, "highest_NQR_line_MHz": 0.141}, "H2": {"Vzz_1e21_V_per_m2": 3.44, "asymmetry": 0.13, "isotope": "2H", "quadrupole_coupling_size_MHz": 0.238, "highest_NQR_line_MHz": 0.186}, "H3": {"Vzz_1e21_V_per_m2": 2.55, "asymmetry": 0.12, "isotope": "2H", "quadrupole_coupling_size_MHz": 0.176, "highest_NQR_line_MHz": 0.138}, "H4": {"Vzz_1e21_V_per_m2": 3.73, "asymmetry": 0.12, "isotope": "2H", "quadrupole_coupling_size_MHz": 0.258, "highest_NQR_line_MHz": 0.201}, "H5": {"Vzz_1e21_V_per_m2": 4.12, "asymmetry": 0.1, "isotope": "2H", "quadrupole_coupling_size_MHz": 0.285, "highest_NQR_line_MHz": 0.221}, "H6": {"Vzz_1e21_V_per_m2": 2.78, "asymmetry": 0.2, "isotope": "2H", "quadrupole_coupling_size_MHz": 0.192, "highest_NQR_line_MHz": 0.154}, "H7": {"Vzz_1e21_V_per_m2": 2.72, "asymmetry": 0.01, "isotope": "2H", "quadrupole_coupling_size_MHz": 0.188, "highest_NQR_line_MHz": 0.141}, "H8": {"Vzz_1e21_V_per_m2": 2.94, "asymmetry": 0.13, "isotope": "2H", "quadrupole_coupling_size_MHz": 0.203, "highest_NQR_line_MHz": 0.159}, "H9": {"Vzz_1e21_V_per_m2": 3.07, "asymmetry": 0.11, "isotope": "2H", "quadrupole_coupling_size_MHz": 0.212, "highest_NQR_line_MHz": 0.165}, "H10": {"Vzz_1e21_V_per_m2": 2.75, "asymmetry": 0.17, "isotope": "2H", "quadrupole_coupling_size_MHz": 0.19, "highest_NQR_line_MHz": 0.151}, "H11": {"Vzz_1e21_V_per_m2": 3.27, "asymmetry": 0.09, "isotope": "2H", "quadrupole_coupling_size_MHz": 0.226, "highest_NQR_line_MHz": 0.174}, "H12": {"Vzz_1e21_V_per_m2": 3.59, "asymmetry": 0.1, "isotope": "2H", "quadrupole_coupling_size_MHz": 0.248, "highest_NQR_line_MHz": 0.193}, "C1": {"Vzz_1e21_V_per_m2": -1.11, "asymmetry": 0.58}, "C2": {"Vzz_1e21_V_per_m2": 3.52, "asymmetry": 0.09}, "C3": {"Vzz_1e21_V_per_m2": 3.74, "asymmetry": 0.34}, "C4": {"Vzz_1e21_V_per_m2": 3.39, "asymmetry": 0.1}, "C5": {"Vzz_1e21_V_per_m2": -3.26, "asymmetry": 0.68}, "C6": {"Vzz_1e21_V_per_m2": -1.08, "asymmetry": 0.34}, "C7": {"Vzz_1e21_V_per_m2": 3.62, "asymmetry": 0.5}, "O1": {"Vzz_1e21_V_per_m2": -12.1, "asymmetry": 0.67, "isotope": "17O", "quadrupole_coupling_size_MHz": 7.5, "highest_NQR_line_MHz": 2.09}, "O2": {"Vzz_1e21_V_per_m2": 9.6, "asymmetry": 0.85, "isotope": "17O", "quadrupole_coupling_size_MHz": 5.95, "highest_NQR_line_MHz": 1.61}, "O3": {"Vzz_1e21_V_per_m2": -18.7, "asymmetry": 0.87, "isotope": "17O", "quadrupole_coupling_size_MHz": 11.6, "highest_NQR_line_MHz": 3.13}, "O4": {"Vzz_1e21_V_per_m2": 15.2, "asymmetry": 0.92, "isotope": "17O", "quadrupole_coupling_size_MHz": 9.41, "highest_NQR_line_MHz": 2.52}, "O5": {"Vzz_1e21_V_per_m2": -13.7, "asymmetry": 0.46, "isotope": "17O", "quadrupole_coupling_size_MHz": 8.45, "highest_NQR_line_MHz": 2.44}, "O6": {"Vzz_1e21_V_per_m2": -14.5, "asymmetry": 0.78, "isotope": "17O", "quadrupole_coupling_size_MHz": 8.99, "highest_NQR_line_MHz": 2.47}, "O7": {"Vzz_1e21_V_per_m2": 10.7, "asymmetry": 0.65, "isotope": "17O", "quadrupole_coupling_size_MHz": 6.63, "highest_NQR_line_MHz": 1.86}, "O8": {"Vzz_1e21_V_per_m2": 14.7, "asymmetry": 0.88, "isotope": "17O", "quadrupole_coupling_size_MHz": 9.1, "highest_NQR_line_MHz": 2.45}, "O9": {"Vzz_1e21_V_per_m2": -12.9, "asymmetry": 0.46, "isotope": "17O", "quadrupole_coupling_size_MHz": 7.97, "highest_NQR_line_MHz": 2.3}, "O10": {"Vzz_1e21_V_per_m2": -12.8, "asymmetry": 0.59, "isotope": "17O", "quadrupole_coupling_size_MHz": 7.94, "highest_NQR_line_MHz": 2.25}, "O11": {"Vzz_1e21_V_per_m2": -10.9, "asymmetry": 0.94, "isotope": "17O", "quadrupole_coupling_size_MHz": 6.75, "highest_NQR_line_MHz": 1.8}}}, "ground_state": {"method": "r²SCAN+rVV10", "program": "dft", "energy_above_hull_meV_per_atom": 133, "magnetic_order": "ferromagnetic", "kind_of_order_is_decided_in_this_method": false}, "notes_on_the_results": {"notes": ["By Löwdin's projections, Cu's d orbitals hold 9.26 electrons, and dxy + dx²−y² − (dxz + dyz)/2 − dz² is −0.64, with z along the axis of Vzz. These counts move charge from anions to cations, so they compare only between sites with like neighbours, and to about 0.03 electron. A positive imbalance makes Vzz more positive, but uneven p orbitals, which aren't counted, often outweigh it.", "Where the asymmetry is near 1, Vzz's sign and axis say little.", "The remaining notes are on the crystal's structure and ground state.", "The magnetic order is undecided, since the lowest states are too close to rank with confidence.", "The gap depends on the order: in r²SCAN+rVV10 and on the same k-points, another state, with opposed spins and no net moment, has a gap that is 0.07 eV wider."]}, "run_times": {"this_property": ["r²SCAN+rVV10 single point with electric field gradients (62 atoms, 96 k-points, spin-polarised): 1.9 min on 16 vCPUs (AMD EPYC).", "r²SCAN+rVV10 single point (62 atoms, 96 k-points, spin-polarised): 2.2 min on 16 vCPUs (AMD EPYC).", "Together these used 67 vCPU-minutes."]}}